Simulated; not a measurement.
{"formula": "BaEu2PtO5", "space_group": "P-4b2", "property": "infrared spectrum", "method": {"name": "PBEsol+U (U = 8.8 eV on Eu), from the harmonic vibrations at Γ and the Born charges", "program": "dft", "known_error": "In our tests of r²SCAN on 200 measured infrared and Raman lines of 41 crystals, half of the frequencies were within 1.6% and nine in ten within 7%, soft ones worst, but no intensity was compared with a measurement; none of those tests was on a magnet or was in PBEsol+U."}, "notes": ["By symmetry, the optical modes are 3A1g + 2B1g + 3B2g + 4Eg, seen in Raman spectra alone; 5A2u + 10Eu, seen in infrared spectra alone; and 3A1u + 2A2g + 4B1u + B2u, seen in neither.", "Only a few kinds of bond are examined in naming a mode's motion, so it may also stretch others.", "The magnetic order has less symmetry than the atoms, and the modes are averaged over its domains, so any splitting that it causes is left out.", "The lines are at their harmonic, transverse frequencies. Stability away from Γ wasn't calculated. Intensities are areas, averaged over directions and for a mole of the formula as it's written. A relative one has the largest as 100, and is null where symmetry forbids the line. Brackets give the direction of the field that is absorbed. Only the main shares of the kinetic energy are given.", "HSE06, or a U, can also open a gap in a crystal that is really a metal, and an insulator's response then doesn't apply to it.", "The remaining notes are on the crystal's structure and ground state.", "r²SCAN can make the volume of a compound of divalent Eu 5% too small. It also binds trivalent Eu too weakly, by about 0.6 eV for each Eu atom beyond its usual error, in our test against measurement.", "r²SCAN can choose the wrong magnetic order in a metal."], "caution": "Some of these results are doubtful; see the notes after them.", "values": {"infrared_active_lines": 15, "strongest_line_cm-1": 592, "its_intensity_km_per_mol": 1591, "total_intensity_km_per_mol": 7235, "highest_polar_longitudinal_frequency_cm-1": 692, "lines": [{"frequency_cm-1": 68, "symmetry": "B1g", "relative_intensity": null, "raman_active": true, "kinetic_energy": "Eu 100%"}, {"frequency_cm-1": 76, "symmetry": "A2u (∥ c)", "relative_intensity": 15, "raman_active": false, "kinetic_energy": "Ba 73%, Pt 18%"}, {"frequency_cm-1": 77, "symmetry": "A1u", "relative_intensity": null, "raman_active": false, "kinetic_energy": "Ba 99%"}, {"frequency_cm-1": 82, "symmetry": "Eu (⊥ c)", "relative_intensity": 6, "raman_active": false, "kinetic_energy": "Ba 66%, Pt 27%"}, {"frequency_cm-1": 91, "symmetry": "Eu (⊥ c)", "relative_intensity": 2, "raman_active": false, "kinetic_energy": "Ba 73%, Eu 25%"}, {"frequency_cm-1": 97, "symmetry": "B1u", "relative_intensity": null, "raman_active": false, "kinetic_energy": "Eu 90%"}, {"frequency_cm-1": 103, "symmetry": "Eu (⊥ c)", "relative_intensity": 25, "raman_active": false, "kinetic_energy": "Pt 48%, Ba 35%"}, {"frequency_cm-1": 110, "symmetry": "Eg", "relative_intensity": null, "raman_active": true, "kinetic_energy": "Eu 88%"}, {"frequency_cm-1": 127, "symmetry": "Eu (⊥ c)", "relative_intensity": 21, "raman_active": false, "kinetic_energy": "Eu 49%, Pt 43%"}, {"frequency_cm-1": 129, "symmetry": "A1u", "relative_intensity": null, "raman_active": false, "kinetic_energy": "O 100%"}, {"frequency_cm-1": 136, "symmetry": "B1u", "relative_intensity": null, "raman_active": false, "kinetic_energy": "Pt 76%", "motion": "shifts PtO₄ groups"}, {"frequency_cm-1": 151, "symmetry": "A1g", "relative_intensity": null, "raman_active": true, "kinetic_energy": "Eu 100%"}, {"frequency_cm-1": 152, "symmetry": "A2g", "relative_intensity": null, "raman_active": false, "kinetic_energy": "Eu 82%, O 18%"}, {"frequency_cm-1": 154, "symmetry": "Eg", "relative_intensity": null, "raman_active": true, "kinetic_energy": "O 89%", "motion": "turns PtO₄ groups"}, {"frequency_cm-1": 166, "symmetry": "A2u (∥ c)", "relative_intensity": 8, "raman_active": false, "kinetic_energy": "Eu 42%, Pt 32%, O 22%"}, {"frequency_cm-1": 168, "symmetry": "Eu (⊥ c)", "relative_intensity": 2, "raman_active": false, "kinetic_energy": "Eu 54%, Pt 27%"}, {"frequency_cm-1": 210, "symmetry": "B1g", "relative_intensity": null, "raman_active": true, "kinetic_energy": "O 100%", "motion": "turns PtO₄ groups"}, {"frequency_cm-1": 212, "symmetry": "Eu (⊥ c)", "relative_intensity": 97, "raman_active": false, "kinetic_energy": "O 80%", "motion": "bends PtO₄ groups"}, {"frequency_cm-1": 227, "symmetry": "B2g", "relative_intensity": null, "raman_active": true, "kinetic_energy": "Eu 98%"}, {"frequency_cm-1": 230, "symmetry": "Eg", "relative_intensity": null, "raman_active": true, "kinetic_energy": "O 100%", "motion": "turns PtO₄ groups"}, {"frequency_cm-1": 245, "symmetry": "B2u", "relative_intensity": null, "raman_active": false, "kinetic_energy": "O 100%", "motion": "bends PtO₄ groups"}, {"frequency_cm-1": 259, "symmetry": "A2u (∥ c)", "relative_intensity": 28, "raman_active": false, "kinetic_energy": "O 81%"}, {"frequency_cm-1": 272, "symmetry": "A2g", "relative_intensity": null, "raman_active": false, "kinetic_energy": "O 82%, Eu 18%", "motion": "turns PtO₄ groups"}, {"frequency_cm-1": 296, "symmetry": "Eu (⊥ c)", "relative_intensity": 20, "raman_active": false, "kinetic_energy": "O 91%", "motion": "bends PtO₄ groups"}, {"frequency_cm-1": 321, "symmetry": "Eu (⊥ c)", "relative_intensity": 30, "raman_active": false, "kinetic_energy": "O 97%", "motion": "stretches Eu–O"}, {"frequency_cm-1": 341, "symmetry": "A2u (∥ c)", "relative_intensity": 32, "raman_active": false, "kinetic_energy": "O 85%", "motion": "bends PtO₄ groups"}, {"frequency_cm-1": 343, "symmetry": "A1u", "relative_intensity": null, "raman_active": false, "kinetic_energy": "O 99%"}, {"frequency_cm-1": 343, "symmetry": "B1u", "relative_intensity": null, "raman_active": false, "kinetic_energy": "O 93%", "motion": "bends PtO₄ groups"}, {"frequency_cm-1": 349, "symmetry": "A1g", "relative_intensity": null, "raman_active": true, "kinetic_energy": "O 100%", "motion": "bends PtO₄ groups"}, {"frequency_cm-1": 363, "symmetry": "B2g", "relative_intensity": null, "raman_active": true, "kinetic_energy": "O 99%", "motion": "bends PtO₄ groups"}, {"frequency_cm-1": 409, "symmetry": "Eu (⊥ c)", "relative_intensity": 2, "raman_active": false, "kinetic_energy": "O 98%", "motion": "stretches Eu–O"}, {"frequency_cm-1": 589, "symmetry": "B1u", "relative_intensity": null, "raman_active": false, "kinetic_energy": "O 91%", "motion": "stretches Pt–O antisymmetrically"}, {"frequency_cm-1": 592, "symmetry": "A2u (∥ c)", "relative_intensity": 100, "raman_active": false, "kinetic_energy": "O 92%", "motion": "stretches Pt–O antisymmetrically"}, {"frequency_cm-1": 655, "symmetry": "Eu (⊥ c)", "relative_intensity": 66, "raman_active": false, "kinetic_energy": "O 94%", "motion": "stretches Pt–O antisymmetrically"}, {"frequency_cm-1": 663, "symmetry": "Eg", "relative_intensity": null, "raman_active": true, "kinetic_energy": "O 100%", "motion": "stretches Pt–O antisymmetrically"}, {"frequency_cm-1": 714, "symmetry": "A1g", "relative_intensity": null, "raman_active": true, "kinetic_energy": "O 100%", "motion": "stretches Pt–O symmetrically"}, {"frequency_cm-1": 723, "symmetry": "B2g", "relative_intensity": null, "raman_active": true, "kinetic_energy": "O 99%", "motion": "stretches Pt–O symmetrically"}]}, "structure": {"cell": {"a": 6.7, "c": 5.905}, "sites": [["Ba", "2a", 0, 0, 0], ["Eu", "4h", 0.1767, 0.6767, 0.5], ["Pt", "2c", 0, 0.5, 0], ["O", "2b", 0, 0, 0.5], ["O", "8i", 0.1392, 0.3571, 0.2495]], "relaxed_in": "r²SCAN", "starting_structure": "a measured one from the Crystallography Open Database"}, "ground_state": {"method": "r²SCAN", "program": "dft", "energy_above_hull_meV_per_atom": 0, "magnetic_order": "ferromagnetic"}, "notes_on_the_results": {"notes": ["In r²SCAN the gap is under 0.3 eV, so the crystal was relaxed again in PBEsol+U, with a U of 8.8 eV on Eu. These results are for that crystal, and the structure that is given is the one from which it began. The new cell is 2.9% smaller, with the space group P4/mbm, and its gap on the k-mesh is 1.48 eV. Any axes, sites and symmetries in these results are that group's.", "The second strongest line, at 212 cm⁻¹, is 97% as strong as the strongest, so a small error could make them change places.", "The Born charges, as means over directions and each element's atoms, are 2.96 for Ba, 4.40 for Eu, 0.66 for Pt and −2.48 for O. A line's dipole needn't follow from the mean Born charges, since their principal values run from −1.40 to 2.24 for Pt and from −3.62 to −1.73 for O.", "The crystal has no gap in r²SCAN, and a separate run found one of 1.62 eV in HSE06. That gap is without spin–orbit coupling, which could narrow or close it.", "The remaining notes are on the crystal's structure and ground state.", "The crystal's structure is within 0.1 Å of space group P4/mbm.", "Its Eu has a moment of about 6 μB, which marks it as trivalent, or nearly so. The real trivalent ion has no moment in its ground state, since its orbital moment, which is left out here, cancels its spin. r²SCAN also puts its one empty majority-spin 4f level at or just above the Fermi level, which closes any real gap or makes it far too narrow.", "r²SCAN puts europium's filled 4f states too high, which often closes a gap, and then makes its magnetic order unreliable. In that functional the crystal's electrons nearly fill whole bands, so the real one may well be a semiconductor."]}, "run_times": {"this_property": ["PBEsol+U single point, 4 runs (18 atoms, spin-polarised): from 16 s (24 k-points, light settings) to 44 s (36 k-points) on 4 vCPUs (AMD EPYC), summing to 98 s.", "PBEsol+U search for the lowest filling of the orbitals, 2 runs (18 atoms, 3×3×3 k-mesh, spin-polarised, light settings): 37 s to 3.0 min each on 4 vCPUs (AMD EPYC).", "PBEsol+U relaxation (18 atoms, 36 k-points, spin-polarised, 7 steps): 59 s on 4 vCPUs (AMD EPYC).", "PBEsol+U relaxation (18 atoms, 144 k-points, spin-polarised, 2 steps): 38 s on 16 vCPUs (AMD EPYC).", "PBEsol+U single point with band energies (18 atoms, 144 k-points, bands at 47 k-points, spin-polarised): 27 s on 16 vCPUs (AMD EPYC).", "PBEsol+U single point with band energies (18 atoms, 144 k-points, bands at 21 k-points, spin-polarised): 60 s on 4 vCPUs (AMD EPYC).", "PBEsol+U DFPT Γ-point phonons, permittivity and Born charges with their ground state (18 atoms, 54 k-points, 96-point k-mesh for the field's response in a reduced basis, spin-polarised): 30 min on 16 vCPUs (AMD EPYC).", "Together these used 8.7 vCPU-hours."]}}